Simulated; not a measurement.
{"formula": "VPd5", "space_group": "Amm2", "property": "relaxed structure and formation energy", "method": {"name": "r²SCAN", "program": "dft", "known_error": "On magnetic metals in our tests, it missed measured formation enthalpies by 0.08 eV per atom and volumes by 2% on average. Its competing phases and elements may have used any of our builds. Put on one zero, their energies agreed within 0.13 meV per atom in nine of ten, but about one magnetic run in fifty ended in another state."}, "notes": ["A learned potential took the relaxation's first steps, and DFT finished it. No distortion of lower symmetry was looked for, except any that an order of spins or orbitals brings, so the crystal may be unstable against one.", "The hull is built from a list of measured and predicted phases of these elements, in the same method. Most of those were relaxed by a learned potential and then loosely by DFT, which in a few left the potential's cell as it was.", "In our tests the cohesive energies of 22 transition metals missed by 0.4 eV per atom on average, and a compound carries its elements' errors in proportion.", "The states at the Fermi level are averaged over about 0.1 eV.", "A label such as Pd1 counts that element's sites, in the structure's order.", "The formation energy is relative to bcc V and fcc Pd (ferromagnetic in r²SCAN, unlike the real metal; the moments lower that metal by about 10 meV per Pd atom).", "r²SCAN can give a metal moments that are too large, or that the real one lacks, and can choose the wrong order."], "values": {"formation_energy_eV_per_atom": -0.182, "energy_above_hull_meV_per_atom": 42, "cohesive_energy_eV_per_atom": 4.38, "band_gap_eV": 0.0, "states_at_fermi_level_per_eV_per_atom": 0.89, "unenhanced_sommerfeld_coefficient_mJ_per_K2_per_mol_of_atoms": 2.09, "density_g_per_cm3": 10.97, "volume_Å3_per_atom": 14.7, "magnetic_order": "antiferromagnetic", "kind_of_order_is_decided_in_this_method": true, "net_moment_μB_per_formula_unit": 0.0, "dimensions_of_bonding": 3, "is_polar": true, "nearest_neighbours_Å": {"V–Pd": 2.64, "Pd–Pd": 2.7}, "neighbours": {"V": "10 Pd at 2.64 to 2.75 Å and 2 V at 2.79 Å [anticuboctahedron]", "Pd1": "2 V at 2.69 Å and 10 Pd at 2.70 to 2.90 Å [anticuboctahedron]", "Pd2": "2 V at 2.64 Å and 10 Pd (4 at 2.73, 4 at 2.79 and 2 at 2.90 Å) [anticuboctahedron]", "Pd3": "2 V at 2.71 Å and 10 Pd at 2.71 to 2.79 Å [anticuboctahedron]", "Pd4": "8 Pd at 2.70 to 2.79 Å and 4 V at 2.75 Å [anticuboctahedron]", "Pd5": "12 Pd at 2.75 to 2.79 Å [anticuboctahedron]"}, "lowest_mixture_of_other_formulas": [{"formula": "VPd8", "space_group": "I4/mmm", "share_of_atoms": 0.6, "formation_energy_eV_per_atom": -0.173, "structure_is_by_analogy": true}, {"formula": "VPd3", "space_group": "I4/mmm", "share_of_atoms": 0.4, "formation_energy_eV_per_atom": -0.278, "structure_is_from": "the Materials Project"}], "energy_above_that_mixture_meV_per_atom": 33}, "structure": {"cell": {"a": 4.468, "b": 2.787, "c": 14.167}, "sites": [["V", "2a", 0, 0, 0], ["Pd", "2a", 0, 0, 0.3375], ["Pd", "2a", 0, 0, 0.6584], ["Pd", "2b", 0.5, 0, 0.1081], ["Pd", "2b", 0.5, 0, 0.444], ["Pd", "2b", 0.5, 0, 0.7758]], "relaxed_in": "r²SCAN", "before_relaxation": {"source": "a calculated one from the Alexandria database", "space_group": "Amm2", "cell": {"a": 4.497, "b": 2.784, "c": 14.348}, "sites": [["V", "2a", 0, 0, 0], ["Pd", "2a", 0, 0, 0.3381], ["Pd", "2a", 0, 0, 0.6574], ["Pd", "2b", 0.5, 0, 0.1052], ["Pd", "2b", 0.5, 0, 0.4425], ["Pd", "2b", 0.5, 0, 0.7735]]}}, "notes_on_the_results": {"notes": ["The crystal lies 42 meV per atom above another structure of this formula, one from Alexandria in space group Cmmm. That structure has a formation energy of −0.224 eV per atom and 14.6 Å³ per atom, and is listed with 6 atoms in its primitive cell. On its own mesh of k-points, that structure's gap is zero in r²SCAN."]}, "run_times": {"relaxation_and_ground_state": ["The learned potential PET-OMat, first guess at the structure, which DFT may not use (6 atoms): 6 s on 4 vCPUs (AMD EPYC).", "r²SCAN single point, 9 runs: from 8 s (6 atoms, 135 k-points, spin-polarised) to 72 s (12 atoms, 240 k-points, spin-polarised, light settings) on 4 vCPUs, summing to 4.2 min.", "r²SCAN single point, 7 runs (spin-polarised): from 11 s (6 atoms, 1,080 k-points) to 2.1 min (24 atoms, 180 k-points, light settings) on 16 vCPUs, summing to 7.4 min.", "r²SCAN relaxation, 3 runs (spin-polarised, 5 steps): from 28 s (6 atoms, 450 k-points) to 72 s (12 atoms, 540 k-points) on 16 vCPUs, summing to 2.1 min.", "r²SCAN single point with band energies (12 atoms, 540 k-points, bands at 375 k-points, spin-polarised): 2.0 min on 16 vCPUs (Intel Xeon).", "Together these used 3.4 vCPU-hours."]}}